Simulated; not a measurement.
{"formula": "V3S4", "space_group": "P6_3/m", "property": "surface energy and work function", "of": {"face": "(0 0 0 1)", "termination": "V3S4, with V3S4 at 1.73 Å beneath it as cut"}, "method": {"name": "r²SCAN on a slab", "program": "dft", "known_error": "In our r²SCAN tests on four faces of Fe and Ni, work functions were 0.25 to 1.0 eV too low, and Fe's mean surface energy matched measurement; other magnets' are untested."}, "notes": ["The slab was started in the crystal's magnetic order, and no other was tried at the face.", "The surface stress is rough: in our test on one face of a metal, it went from 0.8 to 1.9 N/m with the mesh and the thickness.", "The moments are sizes, for each element's outermost atoms, however deep those lie. Each is within a sphere whose radius is about 0.4 of its atom's shortest bond, so a change in that bond at the face changes the value by that alone.", "The cut breaks 16.0 V–S (2.35 to 2.50 Å) and 4.0 V–V (3.04 to 3.16 Å) bonds per nm², for the two new faces together.", "The slab is bare and stoichiometric. A learned potential (PET-OMat) chose its cut and starting positions, from which r²SCAN relaxed it. A reconstruction may have been missed, and no other thickness was tried.", "The remaining notes are on the crystal's structure and ground state.", "A real form can lie above another if it is made at high pressure or temperature. DFT can also misrank two forms, as r²SCAN puts rutile above anatase, and hcp Co above bcc.", "r²SCAN can give a metal moments that are too large, or that the real one lacks, and can choose the wrong order.", "r²SCAN's large moments on V made several metals' volumes over 5% too large in our tests."], "caution": "The crystal's structure or ground state is in some doubt; see the notes after the results.", "structure": {"cell": {"a": 9.297, "c": 3.442}, "sites": [["V", "6h", 0.4857, 0.1306, 0.25], ["S", "2c", "1/3", "2/3", 0.25], ["S", "6h", 0.3551, 0.3091, 0.25]], "relaxed_in": "r²SCAN", "starting_structure": "a measured one from the Crystallography Open Database", "slab": {"atoms": 112, "thickness_A": 13.8, "surface_cell": {"a": 9.31, "b": 16.08, "gamma": 90.5}}}, "values": {"surface_energy_J_per_m2": 0.86, "work_function_eV": 5.08, "tensile_surface_stress_averaged_over_directions_N_per_m": -0.2, "outer_atoms_move_out_from_slab_middle_A": {"S": {"least": 0.01, "greatest": 0.39}, "V": -0.46}, "moment_within_spheres_of_topmost_atoms_μB": {"V": 1.48}, "their_moment_within_spheres_in_the_crystal_μB": {"V": 1.65}}, "ground_state": {"method": "r²SCAN", "program": "dft", "energy_above_hull_meV_per_atom": 47, "magnetic_order": "antiferromagnetic"}, "notes_on_the_results": {"notes": ["Another cut of this face gives 0.87 J/m².", "The remaining notes are on the crystal's structure and ground state.", "Its volume ends 8% larger than in the measured structure from which it began, which is beyond the usual error.", "The crystal lies 47 meV per atom above another structure of this formula, a measured one (COD 1537894) in space group C2/m.", "A non-collinear magnetic order, of which none was calculated, is likely to be lower.", "In its magnetic order, a distortion strains the crystal by up to 0.8% and shifts atoms by up to 0.04 Å, which is averaged out in the structure that is given.", "The ground state's bands, in r²SCAN, touch or overlap only slightly, and that functional can close a real gap."]}, "run_times": {"this_property": ["The learned potential PET-OMat, first guess at the structure, which DFT may not use (28 atoms): 11 s on 4 vCPUs (Intel Xeon).", "The learned potential PET-OMat, screening and relaxations of candidate slabs, 5 runs: from 11 s (at most 96 atoms) to 5.3 min (at most 155 atoms, 5 faces) on 16 vCPUs (AMD EPYC), summing to 12 min.", "r²SCAN relaxation in a fixed cell, 3 runs (spin-polarised, cell with vacuum): from 39 min (56 atoms, 24 k-points, 5 steps) to 93 min (84 atoms, 18 k-points, 8 steps) on 16 vCPUs (AMD EPYC), summing to 3.1 h.", "r²SCAN relaxation in a fixed cell, 2 runs (112 atoms, 12 k-points, spin-polarised, cell with vacuum, 7 steps): 57 min each on 32 vCPUs (AMD EPYC).", "r²SCAN single point, 5 runs (spin-polarised): from 4.9 min (28 atoms, 432 k-points) to 43 min (56 atoms, 48 k-points, cell with vacuum) on 16 vCPUs (AMD EPYC), summing to 1.8 h.", "r²SCAN single point, 3 runs (spin-polarised, cell with vacuum): from 17 min (84 atoms, 32 k-points) to 59 min (112 atoms, 24 k-points) on 32 vCPUs (AMD EPYC), summing to 2.0 h.", "r²SCAN single point with band energies, 2 runs (spin-polarised, cell with vacuum): 23 min (84 atoms, 32 k-points, bands at 17 k-points) and 62 min (112 atoms, 24 k-points, bands at 14 k-points) on 32 vCPUs (AMD EPYC).", "Together these used 252 vCPU-hours.", "These runs were for 5 cuts of its faces together."]}}